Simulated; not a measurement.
{"formula": "Nd10OSe14", "space_group": "I4_1/acd", "property": "relaxed structure and ground state", "method": {"name": "PBEsol", "program": "our DFT code", "in_general": "The crystal is relaxed with density functional theory in our DFT code, a plane-wave PAW code, using PBEsol, a GGA functional, with spin. DFT starts from a learned potential's guess (PET-MAD or PET-OMat) where that lies near the starting structure, and from the starting structure too where the guess goes far. A few collinear magnetic orders are tried wherever a moment survives, and the relaxation keeps the starting symmetry unless such an order lowers it. All this is at 0 K, for perfectly ordered crystals, without zero-point energy, spin–orbit coupling, a Hubbard U or long-range dispersion forces.", "caveats": ["Holding 4f in the core can leave false steps in formation energy against La and Lu, which keep it in the valence. We haven't measured them in PBEsol. A frozen 4f shell overstates the lanthanides' contraction. In our r²SCAN tests against measured cells, insulators' volumes were typically 2% too large with Pr or Nd and 1 to 2% too small with Dy to Tm, against 0.5% too large with Y, La or Lu.", "Our PAW files hold the 4f electrons of Nd in the core, as those of a trivalent ion, so its 4f moments and levels are left out unless a method treats that shell by name."]}, "notes": ["Nd is calculated as trivalent, with its 4f electrons held in the core, so their moment and levels are left out. Its PAW file is pslibrary's, regenerated by Quantum ESPRESSO 7.5's atomic code with an added f projector that was set by agreement with VASP.", "Holding 4f in the core can leave false steps in formation energy against La and Lu, which keep it in the valence. We haven't measured them in PBEsol. A frozen 4f shell overstates the lanthanides' contraction. In our r²SCAN tests against measured cells, insulators' volumes were typically 2% too large with Pr or Nd and 1 to 2% too small with Dy to Tm, against 0.5% too large with Y, La or Lu."], "structure": {"origin_choice": 2, "cell": {"a": 15.512, "c": 20.495}, "sites": [["Nd", "16f", 0.1328, 0.3828, 0.125], ["Nd", "32g", 0.0038, 0.1212, 0.8094], ["Nd", "32g", 0.1311, 0.0263, 0.0475], ["O", "8a", 0, 0.25, 0.375], ["Se", "16e", 0.3568, 0, 0.25], ["Se", "32g", 0.0212, 0.1188, 0.5019], ["Se", "32g", 0.0392, 0.0702, 0.1714], ["Se", "32g", 0.158, 0.07, 0.9077]], "relaxed_in": "PBEsol", "starting_structure": "a measured one from the Crystallography Open Database", "before_relaxation": {"space_group": "I4_1/acd", "origin_choice": 2, "cell": {"a": 15.598, "c": 20.629}, "sites": [["Nd", "16f", 0.1338, 0.3838, 0.125], ["Nd", "32g", 0.0046, 0.1208, 0.8093], ["Nd", "32g", 0.1296, 0.0269, 0.0474], ["O", "8a", 0, 0.25, 0.375], ["Se", "16e", 0.354, 0, 0.25], ["Se", "32g", 0.0225, 0.1188, 0.5024], ["Se", "32g", 0.0388, 0.0706, 0.1716], ["Se", "32g", 0.157, 0.0711, 0.9073]]}}, "values": {"volume_Å3_per_atom": 24.66, "density_g_per_cm3": 6.91, "formation_energy_eV_per_atom": -2.019, "band_gap_eV": 1.31, "least_direct_gap_eV": 1.35, "magnetic_order_without_4f_moments": "none"}, "measured": ["The calculation began from the structure of COD 1508489 (Weber et al., Crystals, 2012, doi:10.3390/cryst2031136)."], "notes_on_the_results": {"notes": ["Relaxed Nd₁₀OSe₁₄: space group I4_1/acd, 100 atoms in the primitive cell, 24.66 Å³ per atom, 6.91 g/cm³", "Neighbours: Nd1 has 8 Se at 2.93 to 3.15 Å. Nd2 has 1 O at 2.41 Å and 7 Se at 2.88 to 3.37 Å [1 more Se at 3.97 Å]. Nd3 has 8 Se (7 at 2.92 to 3.03 and 1 at 3.47 Å) and 1 Nd at 3.77 Å. O has 4 Nd at 2.41 Å. Se1 has 6 Nd (2 at 2.94, 2 at 3.11 and 2 at 3.15 Å). Se2 has 5 Nd at 2.88 to 3.37 Å. Se3 has 5 Nd at 2.93 to 3.07 Å. Se4 has 6 Nd at 2.96 to 3.47 Å.", "Formation energy: −2.019 eV per atom, from double hcp Nd (space group P6_3/mmc), O₂ molecules and trigonal Se (space group P3_121).", "Magnetism: no moments survive from a start with parallel spins. Nd's 4f moment is left out, since its 4f electrons are held in the core.", "Band gap (PBEsol): 1.31 eV, indirect, from Γ to a point near k = (0, 0, 0.33). At their nearest, the two edges' k-points lie 0.10 Å⁻¹ apart. The least direct gap is 1.35 eV, at Γ. Here k is in the reciprocal axes of the conventional cell."]}, "run_times": {"this_calculation": ["The learned potential PET-OMat, first guess at the structure, which DFT may not use (100 atoms): 11 s on 4 vCPUs (AMD EPYC).", "Our DFT code, PBEsol single point, 2 runs (100 atoms): 98 s (16 k-points) and 2.5 min (4 k-points, spin-polarised) on 16 vCPUs (AMD EPYC).", "Our DFT code, PBEsol relaxation (100 atoms, 4 k-points, 6 steps): 7.3 min on 16 vCPUs (AMD EPYC).", "Our DFT code, PBEsol single point with band energies, 2 runs (100 atoms, 2×2×2 k-mesh): 9.0 min (bands at 14 k-points) and 19 min (bands at 25 k-points) on 16 vCPUs.", "Together these used 10 vCPU-hours."]}}